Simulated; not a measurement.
{"formula": "La4Al13", "space_group": "C2/m", "property": "orbital make-up of the electronic states", "method": {"name": "r²SCAN, with Löwdin's projections of the states", "program": "our DFT code", "known_error": "In our tests on 61 crystals, our DFT code and VASP agreed within 0.05 eV on a centre and 1 point on a share nine times in ten, but another choice of orbitals often changes a share by 10 to 60% of itself, and typically moves a centre by 0.1 eV, or by 0.3 for an early metal's d and 0.7 for a metal's p."}, "notes": ["Our DFT code projects the states on free atoms' orbitals, made orthogonal by Löwdin's method, and our own script averages over energy, so counts and shares are approximate.", "A shell's centre is the mean energy of the middle 80% of its filled states, over all its element's atoms, and its marks are the means around their 10% and 90% points. Its count includes its share of the bonds, so a formally empty shell has one too.", "Energies are from the Fermi level, and states are counted down to −12 eV, or −17 for La 5d and Al 3p. A shell may have gaps between its marks, so its centre is a mean and needn't be a level. Weight in a distant band can pull a mark far out, and the centre too.", "Densities of states are of both spins, and are converged to about 5%, except beside narrow peaks and in dips. Those at the Fermi level are averaged over about 0.1 eV, so beside a steep edge they take in its tail.", "The rest of the states lies in shells that aren't named, such as most elements' outer s, or in no orbital, as between the atoms. Most metals' empty p shells aren't projected on, so their neighbours' counts and shares take in part of that weight.", "The d shell of La is wide enough to take in part of the neighbours' states, so its weight in the filled states and at the Fermi level can be too high.", "The f shell of La is empty in the free atom, so its count is mixed in from other states, and its weight in the filled states and at the Fermi level depends much on the projection."], "structure": {"cell": {"a": 19.7, "b": 4.446, "c": 8.808, "beta": 101.14}, "sites": [["La", "4i", 0.2215, 0, 0.6736], ["La", "4i", 0.4564, 0, 0.2484], ["Al", "2a", 0, 0, 0], ["Al", "4i", 0.0627, 0, 0.4902], ["Al", "4i", 0.1408, 0, 0.9738], ["Al", "4i", 0.1543, 0, 0.2915], ["Al", "4i", 0.2887, 0, 0.0631], ["Al", "4i", 0.3709, 0, 0.5539], ["Al", "4i", 0.3963, 0, 0.8787]], "relaxed_in": "r²SCAN", "starting_structure": "a calculated one from the Open Quantum Materials Database"}, "values": {"filled_shells": {"La 5d": {"electrons_per_atom": 2.4, "centre_eV": -1.84, "lower_mark_eV": -5.4, "upper_mark_eV": -0.4}, "La 4f": {"electrons_per_atom": 0.1, "centre_eV": -1.35, "lower_mark_eV": -4.2, "upper_mark_eV": -0.2}, "Al 3p": {"electrons_per_atom": 2.1, "centre_eV": -3.11, "lower_mark_eV": -7.4, "upper_mark_eV": -0.7}}, "states_at_the_fermi_level_per_eV_per_atom": 0.3, "mean_states_per_eV_per_atom_in_ranges_from_the_fermi_level": {"−1.5 to 0 eV": 0.56, "−0.3 to 0 eV": 0.35, "0 to 0.3 eV": 0.27, "0 to 1.5 eV": 0.52}, "shares_at_the_fermi_level_percent": {"Al 3p": 45, "La 5d": 35, "La 4f": 5, "the rest": 15}, "states_at_the_fermi_level_per_eV_per_atom_of_its_element": {"La 5d": 0.44, "La 4f": 0.063, "Al 3p": 0.17}}, "ground_state": {"method": "r²SCAN", "program": "our DFT code", "energy_above_hull_meV_per_atom": 90, "magnetic_order": "none"}, "notes_on_the_results": {"notes": ["Within 1.5 eV of the Fermi level the density of states, per eV and atom and averaged over about 0.1 eV, is highest (0.78) at the upper end of that range. Within 1.5 eV of the Fermi level it is lowest (0.26) at +0.20 eV."]}, "run_times": {"this_property": ["Our DFT code, r²SCAN single point with density of states (17 atoms, 256 k-points, 1,800-point k-mesh for the density of states): 81 s on 16 vCPUs (AMD EPYC)."]}}